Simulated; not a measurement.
{"formula": "Cr3Ir", "space_group": "Pm-3n", "property": "surface energy and work function", "of": {"face": "(1 1 1)", "terminations": ["3 Cr, with Ir at 0.68 Å beneath it as cut", "Ir, with 3 Cr at 0.68 Å beneath it as cut"]}, "method": {"name": "r²SCAN on a slab", "program": "dft", "known_error": "In our r²SCAN tests on four faces of Fe and Ni, work functions were 0.25 to 1.0 eV too low, and Fe's mean surface energy matched measurement; other magnets' are untested."}, "notes": ["The slab was started in the crystal's magnetic order, and no other was tried at the face.", "The surface stress is rough: in our test on one face of a metal, it went from 0.8 to 1.9 N/m with the mesh and the thickness.", "The moments are sizes, for each element's outermost atoms, however deep those lie. Each is within a sphere whose radius is about 0.4 of its atom's shortest bond, so a change in that bond at the face changes the value by that alone.", "The cut breaks 39.1 Cr–Cr (2.36 to 2.90 Å) and 31.3 Cr–Ir (2.62 to 2.65 Å) bonds per nm², for the two new faces together.", "The slab's two sides differ, so its energy and stress are their means, and any pair of numbers is in the order of the terminations.", "The slab is bare and stoichiometric. A learned potential (PET-OMat) chose its cut and starting positions, from which r²SCAN relaxed it, with its middle held. A reconstruction may have been missed, and no other thickness was tried.", "The values leave out spin–orbit coupling.", "The remaining notes are on the crystal's structure and ground state.", "A real form can lie above another if it is made at high pressure or temperature. DFT can also misrank two forms, as r²SCAN puts rutile above anatase, and hcp Co above bcc.", "r²SCAN puts the magnetic metals Cr, Fe and Co too low in energy beside many of their compounds, so one that has been made can seem unstable, most of all where that element is among its competing phases.", "r²SCAN can give a metal moments that are too large, or that the real one lacks, and can choose the wrong order."], "caution": "The crystal's structure or ground state is in some doubt; see the notes after the results.", "values": {"mean_surface_energy_J_per_m2": 2.49, "work_function_eV": [4.0, 4.19], "mean_tensile_surface_stress_averaged_over_directions_N_per_m": -0.1, "outer_atoms_move_out_from_slab_middle_A": [{"Cr": 0.06}, {"Ir": -0.15}], "moment_within_spheres_of_topmost_atoms_μB": [{"Cr": 3.29}, {"Cr": 3.12}], "their_moment_within_spheres_in_the_crystal_μB": [{"Cr": 2.04}, {"Cr": 2.04}]}, "structure": {"cell": {"a": 4.716}, "sites": [["Cr", "6c", 0.25, 0, 0.5], ["Ir", "2a", 0, 0, 0]], "relaxed_in": "r²SCAN", "starting_structure": "a measured one from the Crystallography Open Database", "slab": {"atoms": 32, "thickness_A": 10.9, "surface_cell": {"a": 6.63, "b": 6.63, "gamma": 60.8}}}, "ground_state": {"method": "r²SCAN", "program": "dft", "energy_above_hull_meV_per_atom": 89, "magnetic_order": "antiferromagnetic"}, "notes_on_the_results": {"notes": ["Another cut of this face gives 2.48 J/m².", "The remaining notes are on the crystal's structure and ground state.", "Another structure of this formula, one built by analogy with a form of Mn₃Ir, in space group Cmcm, lies 7 meV per atom below the crystal.", "In its magnetic order, a distortion strains the crystal by up to 1.2%, which is averaged out in the structure that is given."]}, "run_times": {"this_property": ["The learned potential PET-OMat, first guess at the structure, which DFT may not use (8 atoms): 10 s on 4 vCPUs (AMD EPYC).", "The learned potential PET-OMat, screening and relaxations of candidate slabs, 3 runs (at most 96 atoms): from 47 s (1 face) to 1.8 min (8 faces) on 16 vCPUs, summing to 3.6 min.", "r²SCAN relaxation in a fixed cell, 6 runs (spin-polarised, cell with vacuum): from 15 min (32 atoms, 48 k-points, 6 steps) to 3.7 h (64 atoms, 24 k-points, 8 steps) on 16 vCPUs (AMD EPYC), summing to 7.6 h.", "r²SCAN single point, 10 runs (spin-polarised): from 3.1 min (8 atoms, 1,944 k-points) to 40 min (48 atoms, 81 k-points, cell with vacuum) on 16 vCPUs, summing to 2.9 h.", "r²SCAN single point, 2 runs (64 atoms, spin-polarised, cell with vacuum): 22 min (45 k-points) and 27 min (60 k-points) on 32 vCPUs (AMD EPYC).", "Together these used 195 vCPU-hours.", "These runs were for 6 cuts of its faces together."]}}